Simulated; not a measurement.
{"formula": "La17Al4Si9N33", "space_group": "F-43m", "property": "band gap under pressure", "method": {"name": "r²SCAN, from cells of slightly less and more volume with the shape and atoms relaxed, at 0 K", "program": "dft", "known_error": "In our tests of r²SCAN on nine mostly stiff crystals without moments, the gap's dE/d ln V was on average 1.0 eV from the measured one and its dE/dP 7 meV per GPa, though a soft crystal's error per GPa can be many times that."}, "notes": ["The remaining notes are on the crystal's structure and ground state.", "The gap in r²SCAN is typically 20 to 30% too narrow, by our tests."], "values": {"gap_slope_with_pressure_meV_per_GPa": 20.6, "gap_slope_with_log_volume_eV": -3.02, "least_direct_gap_slope_with_log_volume_eV": -3.02, "hydrostatic_bulk_modulus_GPa": 146}, "structure": {"cell": {"a": 15.404}, "sites": [["La", "4a", 0, 0, 0], ["La", "16e", 0.8373, 0.8373, 0.8373], ["La", "24f", 0.2423, 0, 0], ["La", "24g", 0.0421, 0.25, 0.25], ["Al", "16e", 0.4294, 0.4294, 0.4294], ["Si", "4c", 0.25, 0.25, 0.25], ["Si", "16e", 0.1172, 0.1172, 0.1172], ["Si", "16e", 0.6151, 0.6151, 0.6151], ["N", "4b", 0.5, 0.5, 0.5], ["N", "16e", 0.1849, 0.1849, 0.1849], ["N", "16e", 0.6797, 0.6797, 0.6797], ["N", "48h", 0.1387, 0.1387, 0.0092], ["N", "48h", 0.1382, 0.1382, 0.5051]], "relaxed_in": "r²SCAN", "starting_structure": "a calculated one from the Materials Project"}, "ground_state": {"method": "r²SCAN", "program": "dft", "energy_above_hull_meV_per_atom": 3, "band_gap_eV": 2.15, "magnetic_order": "none"}, "notes_on_the_results": {"notes": ["With 2% less and more volume (steps of 0.02 in ln V), and the shape and atoms relaxed, the pressure changes by +3.06 and −2.80 GPa, which is a bulk modulus of 146 GPa.", "The r²SCAN gap changes by +60 meV when squeezed and by −60 meV when stretched, so dE/d ln V is −3.02 eV and dE/dP is 20.6 meV per GPa.", "The gap stays direct, so the least direct gap has nearly the same slope."]}, "run_times": {"this_property": ["r²SCAN relaxation in a fixed cell, 3 runs (63 atoms, 4×4×4 k-mesh): from 47 s (3 steps) to 90 s (6 steps) on 16 vCPUs (Intel Xeon), summing to 3.8 min.", "r²SCAN single point with band energies, 3 runs (63 atoms, 16 k-points, bands at 16 k-points): 43 to 44 s each on 16 vCPUs (Intel Xeon), summing to 2.2 min.", "Together these used 95 vCPU-minutes."]}}